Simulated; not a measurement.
{"formula": "C24H30N6O6S2", "space_group": "P-1", "property": "Bader charges", "method": {"name": "r²SCAN+rVV10, with Bader's analysis of the density", "program": "our DFT code", "known_error": "In our tests on over 100 crystals, our DFT code's and VASP's mean charges of an element differed by 0.01 e in the median, and by about 0.3 e at most, in perchlorates, where our DFT code's match a calculation with all the electrons."}, "notes": ["Sites are numbered by element in the order of the structure's list, and are given only where an element's atoms differ by 0.05 e or more.", "A Bader charge is not an oxidation state: in a salt it's usually smaller, and in an alloy it also counts how the atoms share the space.", "Our own script averages the atoms' charges, and gives any maximum of the density on a bond between two like atoms of a non-metal or metalloid to those atoms.", "The remaining notes are on the crystal's structure and ground state.", "In a crystal of molecules, the gap in r²SCAN+rVV10 was typically 35 to 45% narrower than by G₀W₀ in our tests."], "values": {"mean_charges_e": {"C": 0.11, "H": 0.23, "O": -1.41, "N": -1.33, "S": 3.38}, "charges_of_unlike_sites_e": {"C1": 1.84, "C2": -0.02, "C3": -0.06, "C4": -0.02, "C5": -0.05, "C6": -0.03, "C7": -0.03, "C8": -0.02, "C9": -0.01, "C10": -0.01, "C11": -0.01, "C12": -0.2, "H1": 0.5, "H2": 0.5, "H3": 0.02, "H4": 0.06, "H5": 0.02, "H6": 0.07, "H7": 0.09, "H8": 0.09, "H9": 0.04, "H10": 0.51, "H11": 0.48, "H12": 0.49, "H13": 0.51, "H14": 0.03, "H15": 0.05}, "mean_basin_volumes_Å3": {"C": 10.3, "H": 5.1, "O": 17.7, "N": 16.7, "S": 5.1}}, "structure": {"cell": {"a": 6.09, "b": 7.067, "c": 14.943, "alpha": 83.96, "beta": 81.52, "gamma": 83.61}, "sites": [["C", "2i", 0.0132, 0.2335, 0.086], ["C", "2i", 0.0542, 0.9527, 0.5892], ["C", "2i", 0.1609, 0.9726, 0.4256], ["C", "2i", 0.1121, 0.8998, 0.6835], ["C", "2i", 0.2137, 0.9263, 0.5132], ["C", "2i", 0.2522, 0.4822, 0.3555], ["C", "2i", 0.2968, 0.4167, 0.5169], ["C", "2i", 0.326, 0.5588, 0.2701], ["C", "2i", 0.3416, 0.3524, 0.6784], ["C", "2i", 0.3748, 0.4883, 0.4288], ["C", "2i", 0.4171, 0.4268, 0.5885], ["C", "2i", 0.4681, 0.3586, 0.7463], ["H", "2i", 0.0198, 0.9461, 0.0879], ["H", "2i", 0.0538, 0.5131, 0.0901], ["H", "2i", 0.0081, 0.9877, 0.7325], ["H", "2i", 0.0972, 0.4159, 0.3693], ["H", "2i", 0.0864, 0.7505, 0.7067], ["H", "2i", 0.1416, 0.3498, 0.5295], ["H", "2i", 0.1839, 0.2902, 0.6923], ["H", "2i", 0.2314, 0.5551, 0.2146], ["H", "2i", 0.2887, 0.9501, 0.3677], ["H", "2i", 0.2734, 0.0285, 0.0941], ["H", "2i", 0.2922, 0.3708, 0.05], ["H", "2i", 0.2873, 0.6042, 0.9108], ["H", "2i", 0.3003, 0.8514, 0.8905], ["H", "2i", 0.287, 0.9155, 0.6869], ["H", "2i", 0.3822, 0.869, 0.5229], ["O", "2i", 0.1353, 0.2736, 0.8685], ["O", "2i", 0.4699, 0.0511, 0.8576], ["O", "2i", 0.4736, 0.3568, 0.9193], ["N", "2i", 0.1147, 0.0579, 0.0792], ["N", "2i", 0.1348, 0.3808, 0.0831], ["N", "2i", 0.2079, 0.7377, 0.904], ["S", "2i", 0.3799, 0.2527, 0.8565]], "relaxed_in": "r²SCAN+rVV10", "starting_structure": "a measured one from the Crystallography Open Database"}, "ground_state": {"method": "r²SCAN+rVV10", "program": "our DFT code", "energy_above_hull_meV_per_atom": 135, "magnetic_order": "none"}, "notes_on_the_results": {"notes": ["The basins leave out 2% of the cell, where the density is under 0.001 electrons per bohr³."]}, "run_times": {"this_property": ["Our DFT code, r²SCAN+rVV10 single point with Bader charges (68 atoms, 72 k-points): 51 s on 16 vCPUs (AMD EPYC)."]}}